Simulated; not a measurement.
{"formula": "SrPt(PO4)2", "space_group": "C2/m", "property": "spin–orbit splittings at the band edges", "method": {"name": "r²SCAN with spin–orbit coupling", "program": "dft", "known_error": "In our tests on 11 semiconductors with no atom heavier than tellurium, r²SCAN's split-off energies were typically 5% under the measured ones (in Carrier and Wei, arXiv:cond-mat/0403409), while its gaps are usually too narrow, and its spin splittings have had only one test against measurement (Sakano et al., arXiv:1205.3005)."}, "notes": ["The bands, and so the gap, were made self-consistent with spin–orbit coupling, with no atom moved.", "The crystal has an inversion, which with time reversal keeps every level twofold, so no band's spins are split.", "Coordinates of k are in the reciprocal axes of the conventional cell.", "The remaining notes are on the crystal's structure and ground state.", "In our tests on compounds of Rh, Ir, Pd, Pt or Au with oxygen or a halogen, the gap in r²SCAN was typically 30 to 50% narrower than HSE06's, which may itself be too wide."], "structure": {"cell": {"a": 7.9, "b": 5.192, "c": 7.467, "beta": 93.97}, "sites": [["Sr", "2a", 0, 0, 0], ["Pt", "2c", 0, 0, 0.5], ["P", "4i", 0.3707, 0, 0.7092], ["O", "4i", 0.2497, 0, 0.541], ["O", "4i", 0.3039, 0, 0.8933], ["O", "8j", 0.0132, 0.2554, 0.2997]], "relaxed_in": "r²SCAN", "starting_structure": "a calculated one, made by putting other elements into a structure from the Materials Project or the Crystallography Open Database and relaxing it with the learned potential PET-OMat"}, "values": {"r²SCAN_gap_without_the_coupling_eV": 2.07, "r²SCAN_gap_with_the_coupling_eV": 2.14, "valence_top_at": "near k = (0.94, 0, −0.23)", "conduction_bottom_at": "zone-boundary point k = (0.5, 0.5, 0)", "valence_spin_splitting_meV": 0, "valence_spin_splitting_coefficient_α_eV_Å": 0, "conduction_spin_splitting_meV": 0, "conduction_spin_splitting_coefficient_α_eV_Å": 0}, "ground_state": {"method": "r²SCAN", "program": "dft", "energy_above_hull_meV_per_atom": 0, "magnetic_order": "none"}, "notes_on_the_results": {"notes": ["Without the coupling, neither edge is a threefold level that lies clear of the other bands, so no split-off energy is given."]}, "run_times": {"this_property": ["r²SCAN+SOC single point with band energies (12 atoms, 64 k-points, with a search for the band edges over many further k-points): 7 s on 16 vCPUs (AMD EPYC)."]}}